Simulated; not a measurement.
{"formula": "YRhCuSi2", "space_group": "I-4m2", "property": "plasma frequency and Fermi velocity", "method": {"name": "r²SCAN", "program": "The DFT code and BoltzTraP2 26.3.1", "known_error": "In our tests on 28 metals, its plasma frequencies missed the measured ones by 13% in the median and were mostly too high, most of all in the magnets Fe and FeSn, at 1.7 and 2.6 times the measured."}, "notes": ["BoltzTraP2 interpolated the bands from 264 irreducible k-points. The sums over the Fermi surface are at 300 K, without spin–orbit coupling. The plasma frequency is Drude's, unscreened. All electrons are taken to have one mean free path λ, which isn't calculated. Correlations that make electrons heavier are left out."], "values": {"plasma_frequency_eV": 4.98, "rms_fermi_velocity_1e5_m_per_s": 5.01, "resistivity_times_mean_free_path_1e-16_ohm_m2": 11.1, "lowest_plasma_frequency_eV": 4.31, "highest_plasma_frequency_eV": 6.1, "resistivity_times_mean_free_path_along_best_axis_1e-16_ohm_m2": 7.82, "resistivity_times_mean_free_path_along_worst_axis_1e-16_ohm_m2": 14.0}, "structure": {"cell": {"a": 4.022, "c": 9.891}, "sites": [["Y", "2a", 0, 0, 0], ["Rh", "2c", 0, 0.5, 0.25], ["Cu", "2d", 0, 0.5, 0.75], ["Si", "4e", 0, 0, 0.38]], "relaxed_in": "r²SCAN", "starting_structure": "a calculated one from the Alexandria database"}, "ground_state": {"method": "r²SCAN", "program": "dft", "energy_above_hull_meV_per_atom": 60, "magnetic_order": "none"}, "notes_on_the_results": {"notes": ["The plasma frequency is 4.31 eV in the ab plane and 6.10 along c, with a root mean square of 4.98. On their own k-mesh, these sums have 0.61 states per eV and atom at the Fermi level.", "The resistivity times λ is 14.0 × 10⁻¹⁶ Ω m² in the ab plane and 7.82 along c, with a harmonic mean of 11.1."]}, "run_times": {"this_property": ["r²SCAN single point with band energies, 3 runs (5 atoms, 576 k-points): from 11 s (bands at 89 k-points) to 30 s (bands at 320 k-points) on 4 vCPUs (AMD EPYC), summing to 58 s.", "BoltzTraP2, band interpolation and Boltzmann transport, 2 runs (5 atoms, 3 bands): 8 s (89 irreducible k-points) and 8 s (264 irreducible k-points) on 4 vCPUs (AMD EPYC).", "Together these used 4.9 vCPU-minutes."]}}